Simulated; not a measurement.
{"material": "amorphous C₅₈H₄₂ at 1.477 g/cm³", "nominal_atomic_percent": {"C": 58.0, "H": 42.0}, "how_its_cells_were_made": "Learned potentials (NEPs) cooled 6 melts of about 143 atoms (starting temperature 3700 to 4000 K) at 8.1 to 35 K/ps, at the stated density. Of several coolings of each, the amorphous one of lowest energy was annealed by the learned potential PET-MAD. The amorphous ones were 5 from NEP89. VASP, in r²SCAN+rVV10 without spin, then relaxed each glass's atoms at 0 K. Springs hindered gas molecules from forming while it was hot. The density is an input. So fast a quench leaves far more dangling bonds than a real film has, and the composition may really crystallise or unmix.", "remarks": ["Some of these results are doubtful; see the notes after them."], "cell": "Number 1 of 5. One cell's values scatter about the glass's.", "atoms_in_the_cell": {"C": 83, "H": 60}, "structure": {"method": "A learned potential's quench, last relaxed in r²SCAN+rVV10 by our DFT code.", "cubic_cell_side_angstrom": 10.593, "positions_angstrom": {"C": [[4.47, 4.19, 6.56], [10.58, 5.92, 4.92], [6.72, 5.46, 2.43], [5.37, 1.06, 3.39], [10.35, 6.14, 9.67], [4.11, 1.23, 5.51], [1.23, 4.76, 3.1], [5.39, 4.93, 5.81], [9.5, 2.68, 9.42], [8.17, 2.31, 7.32], [3.2, 3.94, 5.99], [1.62, 3.68, 10.42], [2.73, 9.47, 0.5], [2.32, 9.94, 7.11], [5.92, 5.45, 10.01], [3.95, 3.05, 10.03], [3.01, 6.77, 9.05], [6.31, 5.67, 3.81], [10.09, 7.55, 9.63], [6.04, 2.85, 8.01], [2.42, 0.06, 0.01], [0.75, 3.03, 4.84], [1.09, 4.67, 0.62], [0.97, 2.96, 6.25], [4.19, 3.9, 2.5], [7.04, 7.77, 1.75], [7.89, 7.48, 4.7], [2.18, 3.41, 6.8], [4.22, 10.36, 5.54], [1.98, 4.86, 1.83], [0.4, 5.78, 3.48], [10.19, 2.44, 4.25], [4.08, 4.43, 3.82], [5.78, 8.17, 2.02], [2.95, 3.36, 0.32], [7.15, 3.69, 8.81], [5.51, 9.6, 2.05], [9.11, 2.14, 5.13], [10.25, 8.07, 0.43], [10.55, 2.56, 7.13], [4.4, 8.26, 4.71], [5.18, 10.26, 3.26], [5.79, 10.34, 0.9], [6.61, 1.94, 5.46], [5.51, 3.28, 2.24], [6.85, 2.33, 6.83], [3.76, 8.08, 6.04], [9.94, 8.26, 8.49], [0.23, 5.77, 0.31], [8.28, 2.82, 8.61], [6.8, 4.25, 10.13], [9.32, 2.19, 6.53], [6.57, 4.11, 1.93], [5.8, 1.12, 1.01], [6.57, 5.78, 6.14], [7.18, 9.98, 9.35], [5.58, 1.81, 2.19], [9.55, 10.11, 3.26], [10.07, 9.38, 0.74], [9.56, 0.75, 2.4], [2.97, 4.08, 4.61], [4.68, 9.58, 4.45], [4.75, 3.51, 7.77], [3.12, 3.89, 1.64], [0.11, 6.88, 2.6], [10.3, 9.99, 4.56], [1.68, 3.78, 4.08], [5.87, 9.75, 10.11], [2.39, 3.33, 8.18], [3.71, 3.26, 8.65], [5.39, 1.56, 4.81], [7.05, 9.68, 7.87], [3.72, 9.5, 6.66], [6.97, 6.34, 4.8], [1.29, 3.25, 9.06], [0.07, 6.92, 1.23], [0.09, 2.82, 8.53], [10.37, 10.12, 1.99], [7.23, 3.69, 0.68], [10.16, 2.12, 2.78], [7.38, 6.39, 1.69], [5.22, 4.95, 4.44], [7.8, 1.93, 4.66]], "H": [[4.29, 7.33, 6.64], [6.37, 6.53, 6.91], [4.38, 9.55, 7.53], [7.43, 5.19, 6.49], [6.33, 10.34, 7.38], [2.39, 5.88, 1.75], [8.57, 7.39, 3.86], [0.84, 10.2, 2.23], [6.71, 8.65, 7.7], [3.21, 1.58, 5.0], [9.76, 10.01, 10.51], [3.02, 6.32, 10.04], [5.06, 10.22, 9.53], [7.81, 2.77, 0.66], [0.13, 8.99, 4.68], [9.68, 10.2, 5.43], [7.3, 4.55, 8.15], [6.53, 6.36, 9.89], [8.45, 7.64, 5.62], [7.67, 1.79, 3.6], [2.96, 5.98, 8.3], [1.64, 0.68, 0.43], [10.42, 7.8, 3.09], [7.78, 8.52, 1.47], [3.92, 7.35, 8.91], [5.66, 8.68, 10.13], [0.55, 0.1, 4.58], [7.29, 8.39, 4.52], [5.27, 5.6, 0.28], [9.89, 7.75, 7.53], [4.07, 1.6, 6.54], [2.32, 0.39, 7.42], [2.14, 7.42, 8.96], [5.83, 2.0, 8.67], [8.64, 0.83, 1.82], [5.97, 1.68, 0.1], [1.99, 9.34, 7.96], [5.3, 5.37, 9.12], [1.6, 9.82, 6.3], [2.74, 7.69, 5.93], [10.37, 5.52, 8.78], [9.52, 1.69, 9.93], [7.51, 0.42, 9.49], [8.61, 9.56, 3.22], [5.0, 7.43, 2.19], [0.59, 2.2, 2.4], [4.96, 3.06, 10.39], [7.95, 9.34, 9.79], [2.22, 9.03, 1.36], [10.44, 6.97, 5.17], [3.51, 8.86, 0.06], [0.74, 5.51, 5.59], [4.59, 7.42, 4.06], [9.6, 2.89, 2.23], [9.53, 3.42, 10.22], [9.63, 5.4, 5.14], [9.93, 9.34, 8.48], [8.0, 9.8, 7.34], [8.05, 6.07, 0.89], [2.94, 0.48, 9.75]]}}, "density": {"method": "It's an input.", "g_per_cm3": 1.48}, "pressure": {"method": "The static pressure at that density, in r²SCAN+rVV10 by our DFT code.", "known_error": "It was within 1.5 GPa of VASP's in 19 films. It depends on the quench, and isn't a prediction of a deposited film's stress.", "gpa": 2.3}, "thermal_conductivity": {"method": "Calculated by the harmonic theory of Allen and Feldman, in r²SCAN+rVV10 without spin, by our plane-wave PAW DFT code. That relaxed the cell's atoms again at its volume, to 0.003 eV/Å, and found its force constants by perturbation theory, at 500 eV and the k-point (¼, ¼, ¼). They were interpolated to 4×4×4 wavevectors. The long-ranged forces of the Born charges are left out in this cell, where the filled and empty levels at that k-point, which may be a defect's, lie within 0.5 eV, and the levels there are smeared by 0.05 eV. A mode's diffusivity sums its couplings to the others by the heat flux, and we gave that sum's delta function a Gaussian's standard deviation of 2.4 meV, which is four spacings of the lower half of the modes. The modes have Bose–Einstein statistics, and the structure is frozen at every temperature. Anharmonicity, the long free paths of sound waves, any electrons' heat and a film's interfaces are left out.", "known_error": "It failed its check, and can read far too low. For 17 films of silicon nitride, silicon and carbon at room temperature, it gave a median 0.7 of the measured value, and 0.4 to 1.0 for eight in ten. It told them apart no better than one constant does. Hydrogenated silicon came out at a third of the measured value, and a bulk diamond-like carbon at under a tenth. Three carbon films read 0.8 to 1.5 at room temperature, and 0.4 to 0.9 at 100 K.", "at_300_k_w_per_m_k": 0.728, "along_x_y_and_z_at_300_k_w_per_m_k": [0.738, 0.526, 0.92], "by_temperature_w_per_m_k": {"100 K": 0.284, "150 K": 0.419, "200 K": 0.538, "250 K": 0.64, "300 K": 0.728, "400 K": 0.864, "500 K": 0.96, "600 K": 1.03}}, "notes_on_the_results": {"remarks": ["1 of the 6 melts ended with crystallites or stacked layers, and is left out.", "The cells together hold free molecules, which a real film might lose: 1 C2H4, 4 CH4."]}, "run_times": ["r²SCAN+rVV10 relaxation, perturbation theory and Allen–Feldman sums in our DFT code (143 atoms): 1,534 s on 16 vCPUs (Intel Xeon)."]}